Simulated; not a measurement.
{"formula": "MnPdAs2", "space_group": "Pmn2_1", "property": "relaxed structure and formation energy", "method": {"name": "r²SCAN", "program": "dft", "known_error": "On magnetic metals in our tests, it missed measured formation enthalpies by 0.08 eV per atom and volumes by 2% on average. Its competing phases and elements may have used any of our builds. Put on one zero, their energies agreed within 0.13 meV per atom in nine of ten, but about one magnetic run in fifty ended in another state."}, "notes": ["A learned potential took the relaxation's first steps, and DFT finished it. No distortion of lower symmetry was looked for, except any that an order of spins or orbitals brings, so the crystal may be unstable against one.", "The hull is built from a list of measured and predicted phases of these elements, in the same method. Most of those were relaxed by a learned potential and then loosely by DFT, which in a few left the potential's cell as it was.", "In our tests the cohesive energies of 22 transition metals missed by 0.4 eV per atom on average, and a compound carries its elements' errors in proportion.", "The states at the Fermi level are averaged over about 0.1 eV.", "A label such as As1 counts that element's sites, in the structure's order.", "Our list of phases has no other structure of this formula, so none was compared.", "r²SCAN can give a metal moments that are too large, or that the real one lacks, and can choose the wrong order."], "values": {"formation_energy_eV_per_atom": -0.358, "energy_above_hull_meV_per_atom": 54, "cohesive_energy_eV_per_atom": 3.63, "band_gap_eV": 0.0, "states_at_fermi_level_per_eV_per_atom": 0.44, "unenhanced_sommerfeld_coefficient_mJ_per_K2_per_mol_of_atoms": 1.05, "density_g_per_cm3": 7.46, "volume_Å3_per_atom": 17.32, "magnetic_order": "ferromagnetic", "kind_of_order_is_decided_in_this_method": true, "net_moment_μB_per_formula_unit": 3.54, "dimensions_of_bonding": 3, "is_polar": true, "nearest_neighbours_Å": {"Mn–As": 2.56, "Pd–As": 2.58}, "neighbours": {"Mn": "6 As at 2.56 to 2.63 Å and 2 Pd at 2.83 Å [MnAs₆ octahedron, angles 79 to 95°]", "Pd": "6 As (1 at 2.58, 2 at 2.59 and 3 at 2.61 Å) and 2 Mn at 2.83 Å [PdAs₆ octahedron, angles 79 to 95°]", "As1": "3 Pd (1 at 2.58 and 2 at 2.61 Å) and 3 Mn (1 at 2.60 and 2 at 2.61 Å)", "As2": "3 Mn (1 at 2.56 and 2 at 2.63 Å) and 3 Pd (2 at 2.59 and 1 at 2.61 Å)"}, "shortest_distances_of_other_pairs_Å": {"Mn–Mn": 3.78, "Pd–Pd": 3.78}, "lowest_mixture_of_other_formulas": [{"formula": "PdAs2", "space_group": "Pa-3", "share_of_atoms": 0.5, "formation_energy_eV_per_atom": -0.345, "structure_is_from": "the Materials Project"}, {"formula": "MnAs", "space_group": "P6_3/mmc", "share_of_atoms": 0.333, "formation_energy_eV_per_atom": -0.446, "structure_is_from": "the Materials Project"}, {"formula": "MnPd", "space_group": "P4/mmm", "share_of_atoms": 0.167, "formation_energy_eV_per_atom": -0.544, "structure_is_from": "the Materials Project"}], "energy_above_that_mixture_meV_per_atom": 54}, "structure": {"cell": {"a": 3.783, "b": 5.625, "c": 6.512}, "sites": [["Mn", "2a", 0, 0.2408, 0], ["Pd", "2a", 0, 0.7403, 0.048], ["As", "2a", 0, 0.0304, 0.3549], ["As", "2a", 0, 0.5241, 0.6931]], "relaxed_in": "r²SCAN", "before_relaxation": {"source": "a calculated one from the Open Quantum Materials Database", "space_group": "Pmn2_1", "cell": {"a": 3.686, "b": 5.722, "c": 6.319}, "sites": [["Mn", "2a", 0, 0.2378, 0], ["Pd", "2a", 0, 0.7313, 0.1015], ["As", "2a", 0, 0.0437, 0.3799], ["As", "2a", 0, 0.5543, 0.721]]}}, "notes_on_the_results": {"notes": ["Through its 6 As, Mn shares faces with 2 Pd, edges with 2 Mn and 4 Pd, and corners with 8 Mn (Mn–As–Mn 126 to 133°) and 4 Pd. Through its 6 As, Pd shares faces with 2 Mn, edges with 4 Mn and 2 Pd, and corners with 4 Mn and 8 Pd (Pd–As–Pd 126 to 133°).", "The formation energy is relative to antiferromagnetic δ-Mn (lower in r²SCAN than its usual form), fcc Pd (ferromagnetic in r²SCAN, unlike the real metal; the moments lower that metal by about 10 meV per Pd atom) and black As (not its usual form)."]}, "run_times": {"relaxation_and_ground_state": ["The learned potential PET-OMat, first guess at the structure, which DFT may not use (8 atoms): 8 s on 4 vCPUs (AMD EPYC).", "r²SCAN single point, 7 runs (8 atoms, spin-polarised): from 15 s (72 k-points) to 35 s (384 k-points, light settings) on 4 vCPUs (AMD EPYC), summing to 3.4 min.", "r²SCAN single point, 15 runs (spin-polarised): from 15 s (8 atoms, 320 k-points, light settings) to 65 s (32 atoms, 96 k-points, light settings) on 16 vCPUs (AMD EPYC), summing to 7.7 min.", "r²SCAN relaxation, 5 runs (spin-polarised): from 21 s (8 atoms, 280 k-points, 6 steps) to 51 s (8 atoms, 720 k-points, 6 steps) on 16 vCPUs (AMD EPYC), summing to 3.1 min.", "r²SCAN single point with band energies (8 atoms, 720 k-points, bands at 282 k-points, spin-polarised): 35 s on 16 vCPUs (AMD EPYC).", "Together these used 3.3 vCPU-hours."]}}